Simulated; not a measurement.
{"material": "Two layers of α-In₂Se₃-type In₂S₃ (fourfold side down), parallel", "series": ["One layer on α-In₂Se₃-type In₂S₃ (fourfold side down), parallel, on a common lattice: the upper layer changes", "α-In₂Se₃-type In₂S₃ (fourfold side down) on one layer, parallel, on a common lattice: the lower layer changes"], "method": "Plane-wave PAW DFT in VASP, with static nuclei and a dipole correction, for a free-standing stack. It's relaxed in r²SCAN+rVV10 at 380 eV and 12×12 k-points, and again in each of rev-vdW-DF2, optB86b-vdW and LDA, on that method's own lattice. The lattice is the lone layer's. HSE06-D3(BJ) gives single points on the r²SCAN+rVV10 structures, at 350 eV and 6×6 k-points. Levels are generalised Kohn–Sham ones, on the mesh and the lines of symmetry, or for HSE06 on its mesh and at the main method's edges and valleys. Spin–orbit coupling is left out unless it's named, and starts with spin were tried in r²SCAN+rVV10. Each layer's type of structure is assumed, and it may never have been made in that form. The whole upper layer is shifted along the cell's long diagonal, and at each shift only its mean place in the plane is held. Each stacking keeps its symmetry, which in the hollows is threefold. Barriers and stresses are read from a Fourier series through those energies and slopes. Real bilayers switch by moving their walls, so the barrier gives no coercive field. Where a gap is closed, or so small that the smearing lets charge cross it, those k-points are too few. So unless a doubt says otherwise, the levels there, and any step and moved electrons, are from single points with 30×30 k-points and a smearing of 0.01 eV. Two hollows whose steps are subtracted share those settings. A stacking's energy is also from those points if both it and the first hollow have one. The structures, modes, binding energies, sliding curves and barriers keep the usual settings. The FFT grids are set by hand, so that compared runs share them, and VASP warns wherever one is under its accurate size.", "definitions": "In the eclipsed stacking the facing anions lie over each other, and the hollow ones are a third and two thirds of the cell's long diagonal from it. A stacking's letters are its planes' sites from the bottom, with capitals for the anions and a space between layers. Two layers are parallel if the sites run the same way from the first plane of each to its second. The binding energy is against the layers alone on the same lattice, per area of one interface, and a spacing is between the facing planes of atoms. The potential's step is the electrostatic potential in the vacuum above less that below, and so is positive where the dipole points up. An electron's vacuum level is that much higher below than above. The polarisation is the dipole per area, which is ε₀ times the step. The moved electrons are those that cross the middle of a gap as the layers are put together.", "known_errors": ["Against measurements, r²SCAN+rVV10's mean absolute error, as a share of their mean, is 16% for the steps of BN's and four dichalcogenides' parallel stacks of 2 to 6 layers (chiefly Wang et al., arXiv:2108.07659, and Cao et al., arXiv:2407.20303; 14 values, mostly too low; 18% in changes between like cases, with 13 of 16 the right way; mark met); 2.8% for a BN bilayer's steps up to 1.7 GPa (arXiv:2609.30491; 5 values, mostly too high; 13% in changes between like cases, with 10 of 10 the right way; mark met); 6% for the splittings at K between the layers of WSe₂ (2 values; 36% in changes between like cases, with 1 of 1 the right way; mark met); 7% for bilayers' shear modes (10 values, mostly too low; 29% in changes between like cases, with 4 of 4 the right way; mark met); 6% for their breathing modes (7 values, mostly too low; 48% in changes between like cases, with 5 of 5 the right way; mark met); 51% for a shear wall's width in WS₂ (Weston et al., arXiv:1911.12664, who don't define it; 1 value, too high; mark missed); 0.3% for hexagonal layers' lattice constants, against their bulk crystals' (11 values, mostly too high; 2.2% in changes between like cases, with 53 of 53 the right way; mark met); 1.6% for the distances between layers' middles, against their bulk crystals' (13 values, mostly too high; 3.4% in changes between like cases, with 67 of 67 the right way; mark met). The marks are our own, and were set beforehand.", "Barriers and binding energies weren't checked against measurements. In an early sample of these bilayers, the bridge's energy differs from the RPA's by 6% (40 cases, and 30% at worst) in r²SCAN+rVV10, and by 77% (40 cases, mostly above, and 124% at worst) in HSE06-D3(BJ). Neither the RPA nor HSE06-D3(BJ) has its own spacings, on which that energy depends steeply.", "The LDA has no long-range dispersion. Its binding energies in an early sample of bilayers differ from r²SCAN+rVV10's by 34% (144 cases, mostly below, and 50% at worst).", "In an early sample, Quantum ESPRESSO differs from VASP by 7% (47 cases, mostly below, and at worst −9.9 against +1.9 mV) in the step, and 11% (56 cases, mostly below, and 18% at worst) in the bridge's energy. Each such percentage is the sum of the differences' sizes over the sum of the values'. A later case can differ by more than the sample's worst.", "A Janus layer's own step differs between the codes through Quantum ESPRESSO's potentials, which were made for PBE. In one MoSSe layer its step is 11% under VASP's with PseudoDojo's and 5% over with SG15's, while harder potentials move VASP's by under 2%.", "Band edges and gaps weren't checked against measurements. These methods' gaps, HSE06's included, are usually under a free layer's quasiparticle gap.", "Sliding needn't be the easiest way out of a hollow, since a layer of this type can also change into its β form. "], "doubts": ["Some of these results are doubtful; see the notes after them."], "layers_from_the_bottom": [{"layer": "α-In₂Se₃-type In₂S₃ (fourfold side down)", "structure": "of α-In₂Se₃'s type", "r²SCAN+rVV10": {"own_lattice_constant_A": 3.868, "strain_percent": 0.0, "size_of_its_own_step_V": 1.64}}], "symmetry": "The two hollow stackings aren't related by symmetry, so they can differ in energy, and their dipoles needn't be opposite.", "lattice_constant_A": {"r²SCAN+rVV10": 3.868}, "sliding_between_the_hollows": {"change_in_the_step_from_the_first_to_the_second_mV": {"r²SCAN+rVV10": -15.8, "HSE06-D3(BJ)": -10.6}, "methods_agree_on_that_change's_sign": "too small to tell in some", "methods_agree_on_the_lower_hollow": "no", "barrier_from_the_lower_hollow_meV_per_cell": {"r²SCAN+rVV10": 22.6}, "barrier_from_the_lower_hollow_meV_per_A2": {"r²SCAN+rVV10": 1.745}, "barrier_from_the_higher_hollow_meV_per_cell": {"r²SCAN+rVV10": 18.51}, "largest_shear_stress_out_of_the_lower_hollow_MPa": {"r²SCAN+rVV10": 363.0}}, "r²SCAN+rVV10_along_the_long_diagonal": {"energy_meV_per_cell": [88.58, 52.22, 0.0, 10.35, 18.33, 6.63, -4.1], "spacing_A": [3.787, 3.337, 2.986, 3.045, 3.151, 3.083, 3.03], "potential's_step_mV": [-3246.6, -3199.1, -3228.8, -3219.6, -3240.0, -3235.2, -3244.6]}, "r²SCAN+rVV10_structure_in_the_second_hollow": {"cell_A": [[3.3495, -1.9338, 0.0], [3.3495, 1.9338, 0.0], [0.0, 0.0, 30.0]], "fractional_positions": {"S": "0.0000 0.0000 0.2376; 0.3333 0.3333 0.3553; 0.0000 0.0000 0.4496; 0.6667 0.6667 0.5505; 0.0000 0.0000 0.6680; 0.6667 0.6667 0.7624", "In": "0.3333 0.3333 0.2758; 0.6667 0.6667 0.4095; 0.0000 0.0000 0.5885; 0.3333 0.3333 0.7223"}}, "notes_on_the_results": {"doubts": ["In r²SCAN+rVV10, rev-vdW-DF2, rev-vdW-DF2 with spin–orbit coupling, optB86b-vdW and LDA the gap in the first hollow is under 0.15 eV, or closed (bands that overlap can show as a negative gap, or as a small positive one). So small a gap is rough, since the k-mesh and the smearing can move it by a few hundredths of an eV or more.", "In r²SCAN+rVV10, rev-vdW-DF2, rev-vdW-DF2 with spin–orbit coupling, optB86b-vdW and LDA the gap in the second hollow is under 0.15 eV, or closed (bands that overlap can show as a negative gap, or as a small positive one). So small a gap is rough, since the k-mesh and the smearing can move it by a few hundredths of an eV or more.", "A layer's own planes slip into another stacking at these shifts from the eclipsed one, with these energies a cell over the first hollow: in r²SCAN+rVV10 at 5.6 Å (−33 meV); in rev-vdW-DF2 at 5.6 Å (−29 meV); in optB86b-vdW at 5.6 Å (−44 meV). Holding its mean place shears it, which can set that off. Those points are left out below, and where one lies between the hollows no barrier, stress or wall is given. In the hollows the layers may keep their form only by symmetry."]}, "run_times": ["r²SCAN+rVV10 relaxation in VASP, 3 runs (5 atoms): 184 to 215 s each on 8 vCPUs (AMD EPYC).", "r²SCAN+rVV10 relaxation in VASP, 13 runs (10 atoms): 383 to 2,703 s each on 16 vCPUs (AMD EPYC, Intel Xeon).", "r²SCAN+rVV10 single points in VASP, 5 runs (10 atoms): 292 to 1,797 s each on 32 vCPUs (AMD EPYC, Intel Xeon).", "r²SCAN+rVV10 single point and bands in VASP, 2 runs (10 atoms): 329 to 430 s each on 16 vCPUs (AMD EPYC).", "r²SCAN+rVV10 single point and bands in VASP, 2 runs (10 atoms): 508 to 912 s each on 32 vCPUs (AMD EPYC, Intel Xeon).", "r²SCAN+rVV10 single points in VASP, 2 runs (10 atoms): 1,045 to 1,224 s each on 16 vCPUs (AMD EPYC).", "rev-vdW-DF2 relaxation in VASP, 5 runs (5 to 10 atoms): 113 to 673 s each on 8 vCPUs (AMD EPYC, Intel Xeon).", "rev-vdW-DF2 single points in VASP (10 atoms): 268 s on 16 vCPUs (Intel Xeon).", "rev-vdW-DF2 relaxation in VASP, 6 runs (10 atoms): 360 to 1,886 s each on 16 vCPUs (AMD EPYC, Intel Xeon).", "rev-vdW-DF2 single point and bands in VASP, 2 runs (10 atoms): 167 to 194 s each on 16 vCPUs (AMD EPYC).", "rev-vdW-DF2 single point and bands with spin–orbit coupling in VASP, 4 runs (10 atoms): 628 to 1,666 s each on 32 vCPUs (AMD EPYC, Intel Xeon).", "rev-vdW-DF2 single point and bands in VASP, 2 runs (10 atoms): 266 to 273 s each on 32 vCPUs (AMD EPYC, Intel Xeon).", "rev-vdW-DF2 single points in VASP, 2 runs (10 atoms): 856 to 875 s each on 8 vCPUs (AMD EPYC).", "rev-vdW-DF2 single points in VASP (10 atoms): 303 s on 32 vCPUs (Intel Xeon).", "optB86b-vdW relaxation in VASP, 5 runs (5 to 10 atoms): 211 to 822 s each on 8 vCPUs (AMD EPYC, Intel Xeon).", "optB86b-vdW single points in VASP (10 atoms): 244 s on 16 vCPUs (AMD EPYC).", "optB86b-vdW relaxation in VASP, 7 runs (10 atoms): 418 to 1,937 s each on 16 vCPUs (AMD EPYC, Intel Xeon).", "optB86b-vdW single point and bands in VASP, 2 runs (10 atoms): 158 to 318 s each on 16 vCPUs (AMD EPYC, Intel Xeon).", "optB86b-vdW single point and bands in VASP, 2 runs (10 atoms): 151 to 288 s each on 32 vCPUs (AMD EPYC).", "optB86b-vdW single points in VASP, 2 runs (10 atoms): 865 to 874 s each on 8 vCPUs (AMD EPYC).", "optB86b-vdW single points in VASP (10 atoms): 265 s on 32 vCPUs (Intel Xeon).", "LDA relaxation in VASP, 5 runs (5 to 10 atoms): 53 to 619 s each on 8 vCPUs (AMD EPYC, Intel Xeon).", "LDA single points in VASP (10 atoms): 207 s on 16 vCPUs (Intel Xeon).", "LDA relaxation in VASP, 5 runs (10 atoms): 312 to 782 s each on 16 vCPUs (AMD EPYC, Intel Xeon).", "LDA single point and bands in VASP, 2 runs (10 atoms): 267 to 274 s each on 16 vCPUs (AMD EPYC).", "LDA single point and bands in VASP, 2 runs (10 atoms): 243 to 317 s each on 32 vCPUs (AMD EPYC).", "LDA single points in VASP, 2 runs (10 atoms): 755 to 866 s each on 8 vCPUs (AMD EPYC, Intel Xeon).", "LDA single points in VASP (10 atoms): 219 s on 32 vCPUs (Intel Xeon).", "HSE06-D3(BJ) single point in VASP, 4 runs (10 atoms): 2,034 to 5,297 s each on 32 vCPUs (AMD EPYC, Intel Xeon).", "r²SCAN+rVV10 single points with spin in VASP, 2 runs (10 atoms): 698 to 1,074 s each on 16 vCPUs (AMD EPYC).", "r²SCAN+rVV10 single points of the layers, together and alone, in VASP, 2 runs (10 atoms): 653 to 901 s each on 32 vCPUs (AMD EPYC, Intel Xeon).", "r²SCAN+rVV10 relaxation in VASP, 2 runs (10 atoms): 560 to 1,807 s each on 32 vCPUs (AMD EPYC)."]}